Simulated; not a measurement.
{"series": "A free film of a compound in the phase polar orthorhombic (Pca2₁) with (111) faces, 10 layers of cations thick, at its crystal's own lattice, with 1 × (F⁻ added on the polarisation's positive face and O replaced by F on its negative one) in the cell", "what_changes": "the compound", "about": "These values are gathered from the members' own records, and the series may have further members that aren't given here. A pair of members is compared in the methods that have both. The methods disagree on it if two put it in opposite orders, each by more than any stated margin, and it's otherwise too close to tell if one is within that margin. Signs are counted likewise. A percentage is null where the mean size is within the margin. Agreement between methods doesn't show that they're right.", "quantities": [{"quantity": "the mean surface energy of its two faces, against free HF and H2O at 0 K, in J/m²", "methods_and_checks": ["Single points, in VASP unless another code is named, on r²SCAN+rVV10 structures that the learned potential PET-MAD searched, at 0 K with static nuclei. One-shot HSE06 is HSE06's energy and levels on r²SCAN+rVV10's orbitals, without self-consistency. It hasn't been checked against measurements. A search with twice the effort, from another seed, found a lower form, by over 0.02 J/m², in 3 of 34 films with an ending or moved ions that keep their phase. The largest gain was 0.09 J/m², or 8% of their mean surface energy. The records give the forms so found, but a film with no such start may have missed as much."], "members": [{"member": "HfO2", "r²SCAN+rVV10": 1.122, "r²SCAN": 0.881, "PBEsol": 0.847, "LDA": 1.04, "one-shot HSE06": 0.786}, {"member": "ZrO2", "note": "The bare film that its change counts from is only metastable, 0.02 J/m² over one that has left the phase, in r²SCAN+rVV10.", "r²SCAN+rVV10": 0.997, "r²SCAN": 0.781, "PBEsol": 0.774, "LDA": 0.953, "one-shot HSE06": 0.736}, {"member": "Hf0.5Zr0.5O2", "r²SCAN+rVV10": 1.06, "r²SCAN": 0.833, "PBEsol": 0.812, "LDA": 1.0, "one-shot HSE06": 0.77}], "agreement": {"margin": 0.02, "all methods": {"on_each_member's_sign": {"agree": 3, "disagree": 0}, "on_each_pair's_order": {"agree": 2, "disagree": 0, "too_close_to_tell": 1}}, "r²SCAN against r²SCAN+rVV10": {"on_each_member's_sign": {"agree": 3, "disagree": 0}, "on_each_pair's_order": {"agree": 3, "disagree": 0}, "mean_difference": -0.228, "mean_absolute_difference_as_percent_of_the_mean_size": 21.5, "mean_absolute_difference_in_changes_between_members_as_percent_of_their_mean_size": 20.0}, "PBEsol against r²SCAN+rVV10": {"on_each_member's_sign": {"agree": 3, "disagree": 0}, "on_each_pair's_order": {"agree": 3, "disagree": 0}, "mean_difference": -0.249, "mean_absolute_difference_as_percent_of_the_mean_size": 23.5, "mean_absolute_difference_in_changes_between_members_as_percent_of_their_mean_size": 41.6}, "LDA against r²SCAN+rVV10": {"on_each_member's_sign": {"agree": 3, "disagree": 0}, "on_each_pair's_order": {"agree": 3, "disagree": 0}, "mean_difference": -0.062, "mean_absolute_difference_as_percent_of_the_mean_size": 5.9, "mean_absolute_difference_in_changes_between_members_as_percent_of_their_mean_size": 30.4}, "one-shot HSE06 against r²SCAN+rVV10": {"on_each_member's_sign": {"agree": 3, "disagree": 0}, "on_each_pair's_order": {"agree": 2, "disagree": 0, "too_close_to_tell": 1}, "mean_difference": -0.296, "mean_absolute_difference_as_percent_of_the_mean_size": 27.9, "mean_absolute_difference_in_changes_between_members_as_percent_of_their_mean_size": 60.0}}}, {"quantity": "the film's energy over the compound's usual crystal, against free HF and H2O at 0 K, in meV per cation", "methods_and_checks": ["Single points, in VASP unless another code is named, on r²SCAN+rVV10 structures that the learned potential PET-MAD searched, at 0 K with static nuclei. One-shot HSE06 is HSE06's energy and levels on r²SCAN+rVV10's orbitals, without self-consistency. It hasn't been checked against measurements. A search with twice the effort, from another seed, found a lower form, by over 0.02 J/m², in 3 of 34 films with an ending or moved ions that keep their phase. The largest gain was 0.09 J/m², or 8% of their mean surface energy. The records give the forms so found, but a film with no such start may have missed as much."], "members": [{"member": "HfO2", "r²SCAN+rVV10": 202.1, "r²SCAN": 185.2, "PBEsol": 178.7, "LDA": 194.4, "one-shot HSE06": 182.1}, {"member": "ZrO2", "note": "The bare film that its change counts from is only metastable, 0.02 J/m² over one that has left the phase, in r²SCAN+rVV10.", "r²SCAN+rVV10": 177.1, "r²SCAN": 161.5, "PBEsol": 162.8, "LDA": 176.2, "one-shot HSE06": 167.5}, {"member": "Hf0.5Zr0.5O2", "r²SCAN+rVV10": 188.8, "r²SCAN": 172.6, "PBEsol": 170.3, "LDA": 184.9, "one-shot HSE06": 175.2}], "agreement": {"margin": 3.0, "all methods": {"on_each_member's_sign": {"agree": 3, "disagree": 0}, "on_each_pair's_order": {"agree": 3, "disagree": 0}}, "r²SCAN against r²SCAN+rVV10": {"on_each_member's_sign": {"agree": 3, "disagree": 0}, "on_each_pair's_order": {"agree": 3, "disagree": 0}, "mean_difference": -16.2, "mean_absolute_difference_as_percent_of_the_mean_size": 8.6, "mean_absolute_difference_in_changes_between_members_as_percent_of_their_mean_size": 5.2}, "PBEsol against r²SCAN+rVV10": {"on_each_member's_sign": {"agree": 3, "disagree": 0}, "on_each_pair's_order": {"agree": 3, "disagree": 0}, "mean_difference": -18.7, "mean_absolute_difference_as_percent_of_the_mean_size": 9.9, "mean_absolute_difference_in_changes_between_members_as_percent_of_their_mean_size": 36.4}, "LDA against r²SCAN+rVV10": {"on_each_member's_sign": {"agree": 3, "disagree": 0}, "on_each_pair's_order": {"agree": 3, "disagree": 0}, "mean_difference": -4.17, "mean_absolute_difference_as_percent_of_the_mean_size": 2.2, "mean_absolute_difference_in_changes_between_members_as_percent_of_their_mean_size": 27.2}, "one-shot HSE06 against r²SCAN+rVV10": {"on_each_member's_sign": {"agree": 3, "disagree": 0}, "on_each_pair's_order": {"agree": 3, "disagree": 0}, "mean_difference": -14.4, "mean_absolute_difference_as_percent_of_the_mean_size": 7.6, "mean_absolute_difference_in_changes_between_members_as_percent_of_their_mean_size": 41.6}}}, {"quantity": "the film's gap, in eV", "methods_and_checks": ["Single points, in VASP unless another code is named, on r²SCAN+rVV10 structures that the learned potential PET-MAD searched, at 0 K with static nuclei. One-shot HSE06 is HSE06's energy and levels on r²SCAN+rVV10's orbitals, without self-consistency. The crystals' ionisation energies in HSE06, one-shot or self-consistent, against 9 from photoemission on oxides and GaN: 7% off on average (our mark is 10%), and 3 are too large in size; the changes between them are 71% off (mark 50%), and 24 of 27 go the right way. This missed our marks. A search with twice the effort, from another seed, found a lower form, by over 0.02 J/m², in 3 of 34 films with an ending or moved ions that keep their phase. The largest gain was 0.09 J/m², or 8% of their mean surface energy. The records give the forms so found, but a film with no such start may have missed as much. One-shot gaps are wider than self-consistent ones by 10% in TiO2, 32% in CeO2, and within 5% of them in our other compounds that had both."], "members": [{"member": "HfO2", "r²SCAN+rVV10": 4.34, "one-shot HSE06": 5.6}, {"member": "ZrO2", "note": "The bare film that its change counts from is only metastable, 0.02 J/m² over one that has left the phase, in r²SCAN+rVV10.", "r²SCAN+rVV10": 4.02, "one-shot HSE06": 5.25}, {"member": "Hf0.5Zr0.5O2", "r²SCAN+rVV10": 3.9, "one-shot HSE06": 5.14}], "agreement": {"margin": 0.05, "one-shot HSE06 against r²SCAN+rVV10": {"on_each_member's_sign": {"agree": 3, "disagree": 0}, "on_each_pair's_order": {"agree": 3, "disagree": 0}, "mean_difference": 1.24, "mean_absolute_difference_as_percent_of_the_mean_size": 30.4, "mean_absolute_difference_in_changes_between_members_as_percent_of_their_mean_size": 6.8}}}, {"quantity": "the crystal's ionisation energy through the film's faces, as their mean, in eV", "methods_and_checks": ["Single points, in VASP unless another code is named, on r²SCAN+rVV10 structures that the learned potential PET-MAD searched, at 0 K with static nuclei. One-shot HSE06 is HSE06's energy and levels on r²SCAN+rVV10's orbitals, without self-consistency. The crystals' ionisation energies in HSE06, one-shot or self-consistent, against 9 from photoemission on oxides and GaN: 7% off on average (our mark is 10%), and 3 are too large in size; the changes between them are 71% off (mark 50%), and 24 of 27 go the right way. This missed our marks. A search with twice the effort, from another seed, found a lower form, by over 0.02 J/m², in 3 of 34 films with an ending or moved ions that keep their phase. The largest gain was 0.09 J/m², or 8% of their mean surface energy. The records give the forms so found, but a film with no such start may have missed as much. One-shot gaps are wider than self-consistent ones by 10% in TiO2, 32% in CeO2, and within 5% of them in our other compounds that had both."], "members": [{"member": "HfO2", "r²SCAN+rVV10": 7.61, "one-shot HSE06": 8.36}, {"member": "ZrO2", "note": "The bare film that its change counts from is only metastable, 0.02 J/m² over one that has left the phase, in r²SCAN+rVV10.", "r²SCAN+rVV10": 7.26, "one-shot HSE06": 8.0}, {"member": "Hf0.5Zr0.5O2", "r²SCAN+rVV10": 7.4, "one-shot HSE06": 8.15}], "agreement": {"margin": 0.05, "one-shot HSE06 against r²SCAN+rVV10": {"on_each_member's_sign": {"agree": 3, "disagree": 0}, "on_each_pair's_order": {"agree": 3, "disagree": 0}, "mean_difference": 0.747, "mean_absolute_difference_as_percent_of_the_mean_size": 10.1, "mean_absolute_difference_in_changes_between_members_as_percent_of_their_mean_size": 2.9}}}, {"quantity": "the energy of the change from the bare film, against free HF and H2O at 0 K, in eV for each pair of charges", "methods_and_checks": ["Single points, in VASP unless another code is named, on r²SCAN+rVV10 structures that the learned potential PET-MAD searched, at 0 K with static nuclei. One-shot HSE06 is HSE06's energy and levels on r²SCAN+rVV10's orbitals, without self-consistency. It hasn't been checked against measurements. A search with twice the effort, from another seed, found a lower form, by over 0.02 J/m², in 3 of 34 films with an ending or moved ions that keep their phase. The largest gain was 0.09 J/m², or 8% of their mean surface energy. The records give the forms so found, but a film with no such start may have missed as much."], "members": [{"member": "HfO2", "r²SCAN+rVV10": -4.69, "r²SCAN": -4.49, "PBEsol": -4.253, "LDA": -4.616, "one-shot HSE06": -4.092}, {"member": "ZrO2", "note": "The bare film that its change counts from is only metastable, 0.02 J/m² over one that has left the phase, in r²SCAN+rVV10.", "r²SCAN+rVV10": -4.264, "r²SCAN": -4.039, "PBEsol": -3.79, "LDA": -4.224, "one-shot HSE06": -3.635}, {"member": "Hf0.5Zr0.5O2", "r²SCAN+rVV10": -4.295, "r²SCAN": -4.103, "PBEsol": -3.883, "LDA": -4.218, "one-shot HSE06": -3.724}], "agreement": {"margin": 0.03, "all methods": {"on_each_member's_sign": {"agree": 3, "disagree": 0}, "on_each_pair's_order": {"agree": 2, "disagree": 0, "too_close_to_tell": 1}}, "r²SCAN against r²SCAN+rVV10": {"on_each_member's_sign": {"agree": 3, "disagree": 0}, "on_each_pair's_order": {"agree": 3, "disagree": 0}, "mean_difference": 0.206, "mean_absolute_difference_as_percent_of_the_mean_size": 4.7, "mean_absolute_difference_in_changes_between_members_as_percent_of_their_mean_size": 7.7}, "PBEsol against r²SCAN+rVV10": {"on_each_member's_sign": {"agree": 3, "disagree": 0}, "on_each_pair's_order": {"agree": 3, "disagree": 0}, "mean_difference": 0.441, "mean_absolute_difference_as_percent_of_the_mean_size": 10.0, "mean_absolute_difference_in_changes_between_members_as_percent_of_their_mean_size": 14.6}, "LDA against r²SCAN+rVV10": {"on_each_member's_sign": {"agree": 3, "disagree": 0}, "on_each_pair's_order": {"agree": 2, "disagree": 0, "too_close_to_tell": 1}, "mean_difference": 0.0637, "mean_absolute_difference_as_percent_of_the_mean_size": 1.4, "mean_absolute_difference_in_changes_between_members_as_percent_of_their_mean_size": 8.7}, "one-shot HSE06 against r²SCAN+rVV10": {"on_each_member's_sign": {"agree": 3, "disagree": 0}, "on_each_pair's_order": {"agree": 3, "disagree": 0}, "mean_difference": 0.599, "mean_absolute_difference_as_percent_of_the_mean_size": 13.6, "mean_absolute_difference_in_changes_between_members_as_percent_of_their_mean_size": 13.6}}}, {"quantity": "the mean surface stress, in N/m", "methods_and_checks": ["Single points, in VASP unless another code is named, on r²SCAN+rVV10 structures that the learned potential PET-MAD searched, at 0 K with static nuclei. One-shot HSE06 is HSE06's energy and levels on r²SCAN+rVV10's orbitals, without self-consistency. It hasn't been checked against measurements. A search with twice the effort, from another seed, found a lower form, by over 0.02 J/m², in 3 of 34 films with an ending or moved ions that keep their phase. The largest gain was 0.09 J/m², or 8% of their mean surface energy. The records give the forms so found, but a film with no such start may have missed as much."], "members": [{"member": "HfO2", "r²SCAN+rVV10": 3.91}, {"member": "ZrO2", "note": "The bare film that its change counts from is only metastable, 0.02 J/m² over one that has left the phase, in r²SCAN+rVV10.", "r²SCAN+rVV10": 3.98}, {"member": "Hf0.5Zr0.5O2", "r²SCAN+rVV10": 4.1}]}, {"quantity": "the vacuum's level beside the polarisation's negative face, over that beside its positive one, in eV", "methods_and_checks": ["Single points, in VASP unless another code is named, on r²SCAN+rVV10 structures that the learned potential PET-MAD searched, at 0 K with static nuclei. One-shot HSE06 is HSE06's energy and levels on r²SCAN+rVV10's orbitals, without self-consistency. It hasn't been checked against measurements. A search with twice the effort, from another seed, found a lower form, by over 0.02 J/m², in 3 of 34 films with an ending or moved ions that keep their phase. The largest gain was 0.09 J/m², or 8% of their mean surface energy. The records give the forms so found, but a film with no such start may have missed as much."], "members": [{"member": "HfO2", "r²SCAN+rVV10": -0.98, "r²SCAN": -0.99, "PBEsol": -0.87, "LDA": -0.83}, {"member": "ZrO2", "note": "The bare film that its change counts from is only metastable, 0.02 J/m² over one that has left the phase, in r²SCAN+rVV10.", "r²SCAN+rVV10": -0.39, "r²SCAN": -0.39, "PBEsol": -0.33, "LDA": -0.31}, {"member": "Hf0.5Zr0.5O2", "r²SCAN+rVV10": -0.83, "r²SCAN": -0.83, "PBEsol": -0.73, "LDA": -0.7}], "agreement": {"margin": 0.05, "all methods": {"on_each_member's_sign": {"agree": 3, "disagree": 0}, "on_each_pair's_order": {"agree": 3, "disagree": 0}}, "r²SCAN against r²SCAN+rVV10": {"on_each_member's_sign": {"agree": 3, "disagree": 0}, "on_each_pair's_order": {"agree": 3, "disagree": 0}, "mean_difference": -0.00333, "mean_absolute_difference_as_percent_of_the_mean_size": 0.5, "mean_absolute_difference_in_changes_between_members_as_percent_of_their_mean_size": 1.7}, "PBEsol against r²SCAN+rVV10": {"on_each_member's_sign": {"agree": 3, "disagree": 0}, "on_each_pair's_order": {"agree": 3, "disagree": 0}, "mean_difference": 0.09, "mean_absolute_difference_as_percent_of_the_mean_size": 12.3, "mean_absolute_difference_in_changes_between_members_as_percent_of_their_mean_size": 8.5}, "LDA against r²SCAN+rVV10": {"on_each_member's_sign": {"agree": 3, "disagree": 0}, "on_each_pair's_order": {"agree": 3, "disagree": 0}, "mean_difference": 0.12, "mean_absolute_difference_as_percent_of_the_mean_size": 16.4, "mean_absolute_difference_in_changes_between_members_as_percent_of_their_mean_size": 11.9}}}, {"quantity": "the polar shift in the film's middle, as a percentage of the crystal's", "methods_and_checks": ["Single points, in VASP unless another code is named, on r²SCAN+rVV10 structures that the learned potential PET-MAD searched, at 0 K with static nuclei. One-shot HSE06 is HSE06's energy and levels on r²SCAN+rVV10's orbitals, without self-consistency. It hasn't been checked against measurements. A search with twice the effort, from another seed, found a lower form, by over 0.02 J/m², in 3 of 34 films with an ending or moved ions that keep their phase. The largest gain was 0.09 J/m², or 8% of their mean surface energy. The records give the forms so found, but a film with no such start may have missed as much."], "members": [{"member": "HfO2", "r²SCAN+rVV10": 103.0}, {"member": "ZrO2", "note": "The bare film that its change counts from is only metastable, 0.02 J/m² over one that has left the phase, in r²SCAN+rVV10.", "r²SCAN+rVV10": 103.0}, {"member": "Hf0.5Zr0.5O2", "r²SCAN+rVV10": 104.0}]}]}